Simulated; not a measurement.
{"series": "Capture at the levels of As_Si–Sb_Si in silicon", "what_changes": "the charge", "about": "These values are gathered from the members' own records, and the series may have further members that aren't given here. A pair of members is compared in the methods that have both. The methods disagree on it if two put it in opposite orders, each by more than any stated margin, and it's otherwise too close to tell if one is within that margin. Signs are counted likewise. A percentage is null where the mean size is within the margin. Agreement between methods doesn't show that they're right.", "quantities": [{"quantity": "the level above the valence band, in eV", "methods_and_checks": ["DFT, in supercells of 120 to 224 sites, with the screened hybrid HSE06, r²SCAN with 1/ε∞ of exact exchange (DD-r²SCAN), the middle-range hybrid HISS and plain r²SCAN. Each has its own band edges and its own curves, along the line between the two charges' minima. A small v is a vacancy. HSE06's levels passed their lab check, missing 55 measured ones, mostly in Si, Ge and GaN, by 0.13 eV on average (10% of the gap), while HISS's and r²SCAN's failed it. HSE06's differences within a host missed by 0.14 eV, nearly their own mean size, its only three in oxides were about 0.4 eV too shallow, and no gate oxide or silicon nitride was checked."], "members": [{"member": "(+2/+1)", "note": "Its own record has further notes.", "HSE06": 0.78, "DD-r²SCAN": 0.71, "HISS": 1.02, "r²SCAN": 0.46}, {"member": "(+1/0)", "note": "Its own record has further notes. In As_Si–Sb_Si(0), As has left its site.", "HSE06": 0.84, "DD-r²SCAN": 0.87, "HISS": 1.1, "r²SCAN": 0.67}], "agreement": {"margin": 0.03, "all methods": {"on_each_member's_sign": {"disagree": 0}, "on_each_pair's_order": {"disagree": 0}}, "DD-r²SCAN against HSE06": {"on_each_member's_sign": {"disagree": 0}, "on_each_pair's_order": {"disagree": 0}, "mean_difference": -0.02, "mean_absolute_difference_as_percent_of_the_mean_size": 6.2, "mean_absolute_difference_in_changes_between_members_as_percent_of_their_mean_size": 166.7}, "HISS against HSE06": {"on_each_member's_sign": {"disagree": 0}, "on_each_pair's_order": {"disagree": 0}, "mean_difference": 0.25, "mean_absolute_difference_as_percent_of_the_mean_size": 30.9, "mean_absolute_difference_in_changes_between_members_as_percent_of_their_mean_size": 33.3}, "r²SCAN against HSE06": {"on_each_member's_sign": {"disagree": 0}, "on_each_pair's_order": {"disagree": 0}, "mean_difference": -0.245, "mean_absolute_difference_as_percent_of_the_mean_size": 30.2, "mean_absolute_difference_in_changes_between_members_as_percent_of_their_mean_size": 250.0}}}, {"quantity": "the mean of the two charges' relaxation energies, in eV", "methods_and_checks": ["DFT, in supercells of 120 to 224 sites, with the screened hybrid HSE06, r²SCAN with 1/ε∞ of exact exchange (DD-r²SCAN), the middle-range hybrid HISS and plain r²SCAN. Each has its own band edges and its own curves, along the line between the two charges' minima. A small v is a vacancy. These missed their lab check: 20 in HSE06, mostly in GaN, were too large by 0.17 eV on average (53% of their mean), as an offset and not a factor, though changes within a host were good to 28%."], "members": [{"member": "(+2/+1)", "note": "Its own record has further notes.", "HSE06": 0.07, "DD-r²SCAN": 0.08, "HISS": 0.11, "r²SCAN": 0.03}, {"member": "(+1/0)", "note": "Its own record has further notes. In As_Si–Sb_Si(0), As has left its site. HSE06's, DD-r²SCAN's, HISS's and r²SCAN's rest on an extended curve.", "HSE06": 0.51, "DD-r²SCAN": 0.47, "HISS": 0.52}]}, {"quantity": "the classical barrier to capturing an electron, in eV, where the level is in the gap and the curves give one under 2.5", "methods_and_checks": ["DFT, in supercells of 120 to 224 sites, with the screened hybrid HSE06, r²SCAN with 1/ε∞ of exact exchange (DD-r²SCAN), the middle-range hybrid HISS and plain r²SCAN. Each has its own band edges and its own curves, along the line between the two charges' minima. A small v is a vacancy. These missed their lab check: half of 16 in HSE06 were 0.12 to 2.3 eV where the measured activation energy is under 0.09, so a high one doesn't show that the real capture is slow."], "members": [{"member": "(+2/+1)", "note": "Its own record has further notes. HSE06's is 0.9 to 1.5, by where the extension begins. r²SCAN's rests on an extended curve."}, {"member": "(+1/0)", "note": "Its own record has further notes. In As_Si–Sb_Si(0), As has left its site. HSE06's, DD-r²SCAN's, HISS's and r²SCAN's rest on an extended curve.", "HSE06": 0.0, "DD-r²SCAN": 0.01, "HISS": 0.01, "r²SCAN": 0.02}]}, {"quantity": "the classical barrier to capturing a hole, in eV, where the level is in the gap and the curves give one under 2.5", "methods_and_checks": ["DFT, in supercells of 120 to 224 sites, with the screened hybrid HSE06, r²SCAN with 1/ε∞ of exact exchange (DD-r²SCAN), the middle-range hybrid HISS and plain r²SCAN. Each has its own band edges and its own curves, along the line between the two charges' minima. A small v is a vacancy. These missed their lab check: half of 16 in HSE06 were 0.12 to 2.3 eV where the measured activation energy is under 0.09, so a high one doesn't show that the real capture is slow."], "members": [{"member": "(+2/+1)", "note": "Its own record has further notes."}, {"member": "(+1/0)", "note": "Its own record has further notes. In As_Si–Sb_Si(0), As has left its site. HSE06's, DD-r²SCAN's and HISS's rest on an extended curve.", "HSE06": 0.02, "DD-r²SCAN": 0.02, "r²SCAN": 0.0}]}]}